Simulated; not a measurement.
{"formula": "SrMoO4", "space_group": "I4_1/a", "property": "relaxed structure and ground state", "method": {"name": "r²SCAN+D3", "program": "dft", "in_general": "The crystal is relaxed with density functional theory in a plane-wave PAW code, using r²SCAN+D3, with spin. That is r²SCAN, a meta-GGA functional, with the D3(BJ) correction for dispersion forces. DFT starts from a learned potential's guess (PET-MAD or PET-OMat) where that lies near the starting structure, and from the starting structure too where the guess goes far. A few collinear magnetic orders are tried wherever a moment survives, and the relaxation keeps the starting symmetry unless such an order lowers it. All this is at 0 K, for perfectly ordered crystals, without zero-point energy, spin–orbit coupling or a Hubbard U. D3 adds an attraction between pairs of atoms, whose strength goes by their elements and their numbers of neighbours. It is used with Becke–Johnson damping and without its three-body term. D4 has one, but its pair terms differ too, since they depend on charges and have other fitted numbers. In the binding between layers, chains or molecules, that difference outweighed the triples in about half of 38 crystals that we compared. For some elements the pairs' strength can change abruptly with the number of neighbours, which put steps of up to 75 meV per atom in the energies of their measured crystals as we scaled the cells. Such steps turned up with Cr, Mn, Fe, Co, Ni, Ge, Mo, Tc, Ru, Pd, In, Sn, W, Re, Tl and Pb, though seldom with some of them."}, "notes": ["The dispersion term of r²SCAN+D3 can change abruptly with an atom's number of neighbours. As we scaled measured crystals' cells, this put steps of up to 13 meV per atom in the energies of some with Mo. We didn't check this crystal or its elements' references for such a step. One could make its cell and energy wrong."], "values": {"volume_Å3_per_atom": 14.43, "density_g_per_cm3": 4.75, "formation_energy_eV_per_atom": -2.788, "band_gap_eV": 4.16, "least_direct_gap_eV": 4.16, "magnetic_order": "none"}, "structure": {"origin_choice": 2, "cell": {"a": 5.39, "c": 11.921}, "sites": [["Sr", "4a", 0, 0.25, 0.125], ["Mo", "4b", 0, 0.25, 0.625], ["O", "16f", 0.1394, 0.0135, 0.7069]], "relaxed_in": "r²SCAN+D3", "starting_structure": "a measured one from the Crystallography Open Database", "before_relaxation": {"space_group": "I4_1/a", "origin_choice": 2, "cell": {"a": 5.395, "c": 12.026}, "sites": [["Sr", "4a", 0, 0.25, 0.125], ["Mo", "4b", 0, 0.25, 0.625], ["O", "16f", 0.1354, 0.0127, 0.7067]]}}, "measured": ["Measured at an unlisted temperature: a = 5.395 Å and c = 12.026 Å (Bernuy-Lopez et al., Chemistry of Materials, 2007; COD 4001303). The relaxed volume is 1.1% smaller. In the measured cell, the relaxed fractional coordinates put every atom within 0.03 Å of its measured place."], "notes_on_the_results": {"notes": ["Relaxed SrMoO₄: space group I4_1/a, 12 atoms in the primitive cell, 14.43 Å³ per atom, 4.75 g/cm³", "Neighbours: Sr has 8 O (4 at 2.57 and 4 at 2.60 Å) [SrO₈ triangular dodecahedron]. Mo has 4 O at 1.77 Å [MoO₄ tetrahedron]. O has 1 Mo at 1.77 Å and 2 Sr at 2.57 and 2.60 Å. The shortest Sr–Mo distance is 3.81 Å.", "Formation energy: −2.788 eV per atom, from fcc Sr (space group Fm-3m, ferromagnetic in r²SCAN+D3, unlike the real metal; the moments lower it by about 8 meV per atom), bcc Mo (space group Im-3m) and O₂ molecules.", "Magnetism: no moments survive from a start with parallel spins.", "Band gap (r²SCAN+D3): 4.16 eV, direct, at Γ."]}, "run_times": {"this_calculation": ["r²SCAN+D3 single point, 2 runs (12 atoms): 13 s (75 k-points, spin-polarised) and 18 s (245 k-points) on 4 vCPUs (Intel Xeon).", "r²SCAN+D3 relaxation (12 atoms, 75 k-points, 5 steps): 18 s on 4 vCPUs (Intel Xeon).", "r²SCAN+D3 single point with band energies, 2 runs (12 atoms, 75 k-points): 3 s (bands at 3 k-points) and 7 s (bands at 49 k-points) on 4 vCPUs (Intel Xeon).", "s-dftd3, D3 dispersion energies at several volumes (12 atoms): 1 s on 4 vCPUs (AMD EPYC).", "Together these used 4.0 vCPU-minutes."]}}